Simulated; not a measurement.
{"formula": "Nb2Ru3Zn", "space_group": "Cmmm", "property": "relaxed structure and formation energy", "method": {"name": "r²SCAN", "program": "dft", "known_error": "On alloys and other crystals with few anions or none in our tests, it missed measured formation enthalpies by 0.05 eV per atom and volumes by 1.5% on average. Its competing phases and elements may have used any of our builds. Put on one zero, their energies agreed within 0.13 meV per atom in nine of ten, but about one magnetic run in fifty ended in another state."}, "notes": ["A learned potential took the relaxation's first steps, and DFT finished it. No distortion of lower symmetry was looked for, except any that an order of spins or orbitals brings, so the crystal may be unstable against one.", "The hull is built from a list of measured and predicted phases of these elements, in the same method. Most of those were relaxed by a learned potential and then loosely by DFT, which in a few left the potential's cell as it was.", "In our tests the cohesive energies of 22 transition metals missed by 0.4 eV per atom on average, and a compound carries its elements' errors in proportion.", "The states at the Fermi level are averaged over about 0.1 eV.", "A label such as Ru1 counts that element's sites, in the structure's order.", "The formation energy is relative to bcc Nb, hcp Ru and hcp Zn.", "Our list of phases has no other structure of this formula, so none was compared."], "structure": {"cell": {"a": 4.344, "b": 13.025, "c": 3.174}, "sites": [["Nb", "4i", 0, 0.341, 0], ["Ru", "2c", 0.5, 0, 0.5], ["Ru", "4j", 0, 0.1704, 0.5], ["Zn", "2a", 0, 0, 0]], "relaxed_in": "r²SCAN", "before_relaxation": {"source": "a calculated one from the Alexandria database", "space_group": "Cmmm", "cell": {"a": 4.38, "b": 13.137, "c": 3.207}, "sites": [["Nb", "4i", 0, 0.3403, 0], ["Ru", "2c", 0.5, 0, 0.5], ["Ru", "4j", 0, 0.1702, 0.5], ["Zn", "2a", 0, 0, 0]]}}, "values": {"formation_energy_eV_per_atom": -0.348, "energy_above_hull_meV_per_atom": 3, "cohesive_energy_eV_per_atom": 5.89, "band_gap_eV": 0.0, "states_at_fermi_level_per_eV_per_atom": 0.23, "unenhanced_sommerfeld_coefficient_mJ_per_K2_per_mol_of_atoms": 0.55, "density_g_per_cm3": 10.25, "volume_Å3_per_atom": 14.97, "magnetic_order": "none", "dimensions_of_bonding": 3, "is_polar": false, "nearest_neighbours_Å": {"Nb–Ru": 2.61, "Ru–Zn": 2.69}, "neighbours": {"Nb": "8 Ru (2 at 2.61, 4 at 2.69 and 2 at 2.73 Å), 2 Zn at 3.00 Å and 4 Nb (2 at 3.17 and 2 at 3.22 Å)", "Ru1": "4 Nb at 2.61 Å, 4 Zn at 2.69 Å and 6 Ru (4 at 3.11 and 2 at 3.17 Å)", "Ru2": "6 Nb (4 at 2.69 and 2 at 2.73 Å), 2 Zn at 2.73 Å and 6 Ru (2 at 3.00, 2 at 3.11 and 2 at 3.17 Å)", "Zn": "8 Ru (4 at 2.69 and 4 at 2.73 Å), 4 Nb at 3.00 Å and 2 Zn at 3.17 Å"}, "lowest_mixture_of_other_formulas": [{"formula": "Nb3Ru4Zn", "space_group": "I4/mmm", "share_of_atoms": 0.667, "formation_energy_eV_per_atom": -0.362, "structure_is_by_analogy": true}, {"formula": "NbRu2Zn", "space_group": "Fm-3m", "share_of_atoms": 0.333, "formation_energy_eV_per_atom": -0.327, "structure_is_from": "the Materials Project"}], "energy_above_that_mixture_meV_per_atom": 3}, "notes_on_the_results": {"notes": ["The relaxed crystal is itself among the listed phases, one from Alexandria.", "No lower state came from starting with parallel spins.", "Its electrons could fill whole bands, but these overlap the next by at least 0.86 eV."]}, "run_times": {"relaxation_and_ground_state": ["The learned potential PET-MAD, first guess at the structure, which DFT may not use (6 atoms): 17 s on 4 vCPUs (AMD EPYC).", "r²SCAN single point, 5 runs (6 atoms): from 5 s (336 k-points, light settings) to 13 s (336 k-points, spin-polarised, light settings) on 4 vCPUs (AMD EPYC), summing to 50 s.", "r²SCAN relaxation (6 atoms, 384 k-points, 6 steps): 19 s on 4 vCPUs (AMD EPYC).", "r²SCAN single point with band energies (6 atoms, 480 k-points, bands at 382 k-points): 7 s on 16 vCPUs (AMD EPYC).", "Together these used 7.6 vCPU-minutes."]}}